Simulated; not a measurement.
{"material": "Zr₆FeAl₂ on InAlAs₂(001)", "family": "metallic compounds on III–V and II–VI semiconductors", "design": {"semiconductor": "InAlAs2", "face": "(001)", "contact": "Zr6FeAl2"}, "name": "Zr₆FeAl₂ on InAlAs₂(001)", "semiconductor": "InAlAs2", "semiconductor_face": "(001)", "contact": "Zr6FeAl2", "contact_structure": "relaxed from COD 8104156", "contact_space_group": "P-62m", "spin": "none, so any magnetic order is left out", "terminating_element": null, "segregated_element": null, "method": "Periodic cells of alternating semiconductor and contact, each with two interfaces and its own orientation of the contact, which takes the strain. The learned potential PET-MAD chose each cell's endings and arrangement. Our DFT code then relaxed all but the semiconductor's middle in r²SCAN (PAW, 480 eV). A barrier joins r²SCAN's Fermi level to the bulk's HSE06 band edges through the electrostatic potential in that middle, with spin–orbit coupling in the valence edge. It and the interface energy are means of the cell's two interfaces. The interface energy is against the bulk semiconductor and the strained contact, whose strain energy is the learned potential's, at the chemical potentials given, which are in the middle of any range that is left free, and against the pure element for any added atoms. That with no reservoir has each cell at the potentials that favour it least, of those that the two crystals allow with the difference between the two mixed elements held as given. A relaxation has settled once its forces are under 0.12 eV/Å and the next step promises under 0.03 eV, or once they are under 0.35 eV/Å and two steps have gained under 0.03 eV.", "check_against_measurements": {"summary": "This method failed its comparison with measurements on such contacts. Against 47 published barriers of cleanly laid contacts on III–V crystals, nearly all pure metals and two on an antimony-covered face, it was 0.30 eV off (root mean square), and 0.19 eV too low on average. The difference between two contacts on one crystal was 0.22 eV off, which is worse than the 0.17 eV of predicting none, though the difference between two semiconductors under one metal did beat that. These compounds, the ordered alloys and interface energies are unchecked. So these values are this method's, and aren't known to be a real contact's.", "properties": {}}, "notes": ["arsenic's chemical potential is against its layers as r²SCAN relaxed them, which lie much further apart than in grey arsenic", "every interface is clean and at 0 K; the search lets the outer 3 to 4 Å of each crystal mix, which for a reactive metal can take up most or all of the contact, as that may be only 11 Å thick", "the search is short and can miss the lowest arrangement, and the barriers have no image lowering or band bending", "the k-mesh is shifted to leave out the zone's centre, so states at a band's very edge aren't sampled; a negative barrier means that the Fermi level lies in the band, and its size is rough", "VASP supplied the band edges' small steps from the k-mesh to the true extrema, and the spin–orbit shift", "the two mixed elements' chemical potentials differ as the energies of formation of InAs and AlAs do, or as nearly as the contact allows", "InAlAs₂ is an ordered crystal, which stands for the alloy with equal parts"], "caution": "Some of these results are doubtful; see the notes after them.", "electron_barrier_eV": 0.38, "hole_barrier_eV": 0.98, "hse06_band_gap_eV": 1.36, "interface_energy_J_per_m2": -0.35, "interface_energy_with_no_reservoir_J_per_m2": 0.02, "values_are": "means over the cells", "cells_without_a_result": 0, "barrier_standard_error_eV": 0.1, "barrier_standard_error_is": "from the 0.14 eV by which such a contact's cells usually scatter", "chemical_potentials_against_the_elements_eV": {"In": -0.37, "Al": -0.85, "As": -0.37, "Zr": -0.06, "Fe": -0.38}, "cells": [{"contact_face": "(10-10)", "contact_strains_percent": [3.1, -5.1], "area_angstrom2": 103.6, "formula": "Al36As55Fe8In24Zr51", "electron_barrier_eV": 0.31, "hole_barrier_eV": 1.05, "interface_energy_J_per_m2": -0.43, "rough_electron_barriers_at_the_semiconductors_upper_and_lower_faces_from_the_field_in_its_middle_eV": [0.21, 0.41], "k_mesh": [4, 2, 1], "largest_force_eV_per_angstrom": 0.081, "relaxation_settled": true, "thickest_mixed_layer_angstrom": 3.2, "contact_atoms": 71, "contact_atoms_over_3.6_angstrom_from_the_semiconductors": 35, "structure_from_the_learned_potential": {"lattice_angstrom": [[-8.311, 0.0, 0.0], [-4.156, -12.467, 0.0], [0.959, -3.519, 38.232]], "species": ["Zr", "Zr", "Zr", "Zr", "Al", "Al", "Al", "Al", "Zr", "Zr", "Zr", "Zr", "Zr", "Zr", "Zr", "Zr", "As", "As", "As", "As", "As", "As", "As", "Zr", "In", "In", "In", "In", "In", "In", "As", "As", "As", "As", "As", "As", "Al", "Al", "Al", "Al", "Al", "Al", "As", "As", "As", "As", "As", "As", "In", "In", "In", "In", "In", "In", "As", "As", "As", "As", "As", "As", "Al", "Al", "Al", "Al", "Al", "Al", "As", "As", "As", "As", "As", "As", "In", "In", "In", "In", "In", "In", "As", "As", "As", "As", "As", "As", "Al", "Al", "Al", "Al", "Al", "Al", "As", "As", "As", "As", "As", "As", "In", "In", "In", "In", "In", "In", "As", "As", "As", "As", "As", "As", "Zr", "Al", "Al", "Al", "Al", "Zr", "Al", "Zr", "Zr", "As", "Al", "As", "As", "Zr", "Zr", "As", "As", "As", "Zr", "Zr", "Fe", "Fe", "Zr", "Zr", "Fe", "Zr", "Zr", "Zr", "Fe", "Zr", "Zr", "Zr", "Zr", "Zr", "Al", "Al", "Al", "Al", "Zr", "Zr", "Zr", "Zr", "Zr", "Zr", "Zr", "Zr", "Al", "Al", "Al", "Al", "Zr", "Zr", "Zr", "Zr", "Zr", "Zr", "Zr", "Zr", "Fe", "Fe", "Fe", "Fe", "Zr", "Zr", "Zr", "Zr"], "cartesian_positions_angstrom": [[-7.62, -11.071, -15.248], [-2.424, -1.72, -15.19], [-9.687, -4.847, -15.153], [-8.684, -7.96, -15.161], [-4.874, -9.963, -14.74], [-8.04, -0.547, -14.71], [-6.976, -3.722, -14.691], [-5.934, -6.781, -14.613], [-4.264, -4.283, -13.981], [-3.202, -7.35, -13.852], [-5.345, -1.256, -13.828], [-10.504, -10.563, -13.56], [-7.912, -5.893, -12.8], [-6.856, -8.968, -12.749], [-8.841, -2.691, -12.778], [-5.706, -11.999, -12.686], [-8.241, -11.43, -12.605], [-3.121, -2.016, -12.517], [-2.159, -5.033, -12.364], [-4.304, -9.44, -12.374], [-9.405, -8.25, -12.314], [-7.315, -0.36, -12.15], [-6.343, -3.814, -12.012], [-4.009, -3.861, -10.771], [-6.319, -7.064, -10.422], [-10.403, -10.509, -10.43], [-10.308, -6.746, -10.206], [-6.262, -1.701, -10.099], [-1.903, -0.958, -10.058], [-6.271, -10.312, -10.013], [-4.231, -6.224, -8.866], [-4.017, -2.042, -8.662], [-8.225, -6.278, -8.674], [-8.322, -2.056, -8.552], [-4.067, -10.37, -8.579], [-8.458, -10.385, -8.566], [-8.34, -8.304, -7.243], [-8.317, -4.198, -7.311], [-4.137, -8.301, -7.267], [-4.14, -4.184, -7.3], [-4.168, 0.06, -7.211], [0.036, 0.039, -7.204], [-10.401, -8.282, -5.897], [-2.073, -4.174, -5.948], [-6.229, -8.302, -5.938], [-6.226, -4.162, -5.964], [-10.374, -12.481, -5.873], [-6.229, -12.466, -5.909], [-10.389, -10.389, -4.298], [-2.078, -6.233, -4.298], [-6.233, -10.389, -4.298], [-6.233, -6.233, -4.298], [-6.233, -2.078, -4.298], [-2.078, -2.078, -4.298], [-8.311, -10.389, -2.695], [-8.311, -6.233, -2.695], [-4.156, -10.389, -2.695], [-4.156, -6.233, -2.695], [-4.156, -2.078, -2.695], [-8.311, -2.078, -2.695], [-8.311, -8.311, -1.348], [-8.311, -4.156, -1.348], [-4.156, -8.311, -1.348], [-4.156, -4.156, -1.348], [-4.156, 0.0, -1.348], [0.0, 0.0, -1.348], [-10.389, -8.311, 0.0], [-2.078, -4.156, 0.0], [-6.233, -8.311, 0.0], [-6.233, -4.156, 0.0], [-10.389, -12.467, 0.0], [-6.233, -12.467, 0.0], [-10.389, -10.389, 1.603], [-2.078, -6.233, 1.603], [-6.233, -10.389, 1.603], [-6.233, -6.233, 1.603], [-6.233, -2.078, 1.603], [-2.078, -2.078, 1.603], [-8.311, -10.389, 3.206], [-8.311, -6.233, 3.206], [-4.156, -10.389, 3.206], [-4.156, -6.233, 3.206], [-4.156, -2.078, 3.206], [-8.311, -2.078, 3.206], [-8.311, -8.311, 4.554], [-8.311, -4.156, 4.554], [-4.156, -8.311, 4.554], [-4.156, -4.156, 4.554], [-4.156, 0.0, 4.554], [0.0, 0.0, 4.554], [-10.384, -8.307, 5.972], [-2.072, -4.261, 5.932], [-6.22, -8.306, 5.938], [-6.28, -4.234, 5.923], [-10.398, -12.382, 5.88], [-6.203, -12.366, 5.894], [-2.087, -2.075, 7.287], [-6.405, -2.04, 7.326], [-10.177, -10.394, 7.594], [-5.974, -10.319, 7.6], [-6.275, -6.284, 7.604], [-2.228, -6.275, 7.667], [-4.278, -2.461, 8.788], [-8.022, -10.861, 9.134], [-8.378, -1.836, 9.153], [-8.402, -6.506, 9.251], [-3.902, -10.106, 9.344], [-4.328, -6.093, 9.352], [-2.481, -1.079, 10.229], [-8.203, -8.683, 10.342], [-11.479, -12.242, 10.322], [-3.5, -7.968, 10.755], [-5.287, -1.215, 10.754], [-4.547, -3.901, 11.032], [-8.415, -5.431, 11.497], [-7.717, -2.509, 11.745], [-8.542, -11.239, 11.842], [-6.578, -9.139, 12.157], [-2.199, -3.063, 12.281], [-2.713, -5.626, 12.261], [-9.921, -8.927, 12.237], [-4.151, -10.137, 12.456], [-5.393, -6.657, 12.528], [-2.082, -0.148, 12.633], [-6.875, -0.108, 12.94], [-6.003, -3.907, 13.343], [-4.57, -1.441, 13.777], [-8.711, -4.726, 14.192], [-7.364, -2.057, 14.252], [-5.425, -8.519, 14.299], [-7.969, -7.949, 14.278], [-2.824, -7.536, 14.278], [-4.414, -11.911, 14.428], [-3.589, -4.343, 14.529], [-9.92, -10.585, 14.559], [-6.807, -10.918, 14.563], [-6.55, -5.862, 14.675], [-1.475, -1.772, 14.683], [-5.093, -6.87, 16.213], [-6.204, -3.594, 16.095], [-4.128, -9.932, 16.079], [-7.129, -0.534, 16.194], [-2.328, -5.732, 16.647], [-3.532, -2.334, 16.652], [-9.72, -8.582, 16.644], [-8.573, -12.054, 16.647], [-7.034, -9.42, 17.224], [-7.915, -6.188, 17.077], [-5.852, -12.402, 17.24], [-9.068, -3.16, 17.236], [-3.323, -7.81, 18.627], [-4.298, -4.641, 18.508], [-10.53, -10.899, 18.506], [-5.411, -1.601, 18.707], [-6.051, -7.164, 19.046], [-7.03, -4.112, 19.012], [-4.955, -10.279, 19.048], [-8.093, -0.896, 19.062], [-8.766, -8.378, 19.62], [-9.798, -5.266, 19.6], [-7.715, -11.479, 19.632], [-2.526, -2.135, 19.612], [-4.198, -6.342, 21.392], [-5.236, -3.239, 21.433], [-3.152, -9.48, 21.419], [-6.254, -0.088, 21.413], [-9.138, -10.292, 21.377], [-10.193, -7.179, 21.347], [-3.969, -0.944, 21.328], [-2.93, -4.064, 21.343], [-6.241, -9.069, 21.334], [-7.299, -5.936, 21.339], [-5.21, -12.148, 21.343], [-8.33, -2.845, 21.248]]}, "structure_relaxed_in_r2scan": {"lattice_angstrom": [[-8.311, 0.0, 0.0], [-4.156, -12.467, 0.0], [0.981, -3.496, 38.158]], "species": ["Zr", "Zr", "Zr", "Zr", "Al", "Al", "Al", "Al", "Zr", "Zr", "Zr", "Zr", "Zr", "Zr", "Zr", "Zr", "As", "As", "As", "As", "As", "As", "As", "Zr", "In", "In", "In", "In", "In", "In", "As", "As", "As", "As", "As", "As", "Al", "Al", "Al", "Al", "Al", "Al", "As", "As", "As", "As", "As", "As", "In", "In", "In", "In", "In", "In", "As", "As", "As", "As", "As", "As", "Al", "Al", "Al", "Al", "Al", "Al", "As", "As", "As", "As", "As", "As", "In", "In", "In", "In", "In", "In", "As", "As", "As", "As", "As", "As", "Al", "Al", "Al", "Al", "Al", "Al", "As", "As", "As", "As", "As", "As", "In", "In", "In", "In", "In", "In", "As", "As", "As", "As", "As", "As", "Zr", "Al", "Al", "Al", "Al", "Zr", "Al", "Zr", "Zr", "As", "Al", "As", "As", "Zr", "Zr", "As", "As", "As", "Zr", "Zr", "Fe", "Fe", "Zr", "Zr", "Fe", "Zr", "Zr", "Zr", "Fe", "Zr", "Zr", "Zr", "Zr", "Zr", "Al", "Al", "Al", "Al", "Zr", "Zr", "Zr", "Zr", "Zr", "Zr", "Zr", "Zr", "Al", "Al", "Al", "Al", "Zr", "Zr", "Zr", "Zr", "Zr", "Zr", "Zr", "Zr", "Fe", "Fe", "Fe", "Fe", "Zr", "Zr", "Zr", "Zr"], "cartesian_positions_angstrom": [[-7.681, -11.024, -15.26], [-2.514, -1.694, -15.168], [-9.757, -4.84, -15.11], [-8.748, -7.917, -15.087], [-4.934, -9.957, -14.712], [-8.139, -0.47, -14.72], [-7.018, -3.804, -14.644], [-5.993, -6.743, -14.601], [-4.307, -4.301, -13.978], [-3.263, -7.377, -13.862], [-5.46, -1.284, -13.9], [-10.598, -10.578, -13.606], [-7.975, -5.866, -12.758], [-6.876, -8.89, -12.739], [-8.938, -2.685, -12.83], [-5.765, -11.948, -12.655], [-8.294, -11.4, -12.646], [-3.204, -1.935, -12.517], [-2.241, -5.021, -12.347], [-4.334, -9.434, -12.351], [-9.446, -8.308, -12.25], [-7.44, -0.387, -12.318], [-6.384, -3.729, -12.1], [-4.098, -3.746, -10.806], [-6.292, -7.051, -10.428], [-10.307, -10.779, -10.367], [-10.288, -6.735, -10.207], [-6.139, -1.325, -10.031], [-1.919, -0.916, -10.036], [-6.265, -10.273, -10.012], [-4.217, -6.24, -8.841], [-3.946, -2.116, -8.587], [-8.21, -6.258, -8.663], [-8.274, -2.046, -8.621], [-4.042, -10.365, -8.586], [-8.406, -10.366, -8.503], [-8.318, -8.284, -7.222], [-8.3, -4.158, -7.329], [-4.126, -8.312, -7.274], [-4.105, -4.215, -7.259], [-4.154, 0.036, -7.21], [0.038, 0.023, -7.233], [-10.394, -8.283, -5.88], [-2.038, -4.179, -5.916], [-6.208, -8.297, -5.909], [-6.217, -4.165, -5.946], [-10.374, -12.481, -5.865], [-6.215, -12.468, -5.892], [-10.389, -10.389, -4.298], [-2.078, -6.233, -4.298], [-6.233, -10.389, -4.298], [-6.233, -6.233, -4.298], [-6.233, -2.078, -4.298], [-2.078, -2.078, -4.298], [-8.311, -10.389, -2.695], [-8.311, -6.233, -2.695], [-4.156, -10.389, -2.695], [-4.156, -6.233, -2.695], [-4.156, -2.078, -2.695], [-8.311, -2.078, -2.695], [-8.311, -8.311, -1.348], [-8.311, -4.156, -1.348], [-4.156, -8.311, -1.348], [-4.156, -4.156, -1.348], [-4.156, 0.0, -1.348], [0.0, 0.0, -1.348], [-10.389, -8.311, 0.0], [-2.078, -4.156, 0.0], [-6.233, -8.311, 0.0], [-6.233, -4.156, 0.0], [-10.389, -12.467, 0.0], [-6.233, -12.467, 0.0], [-10.389, -10.389, 1.603], [-2.078, -6.233, 1.603], [-6.233, -10.389, 1.603], [-6.233, -6.233, 1.603], [-6.233, -2.078, 1.603], [-2.078, -2.078, 1.603], [-8.311, -10.389, 3.206], [-8.311, -6.233, 3.206], [-4.156, -10.389, 3.206], [-4.156, -6.233, 3.206], [-4.156, -2.078, 3.206], [-8.311, -2.078, 3.206], [-8.311, -8.311, 4.554], [-8.311, -4.156, 4.554], [-4.156, -8.311, 4.554], [-4.156, -4.156, 4.554], [-4.156, 0.0, 4.554], [0.0, 0.0, 4.554], [-10.375, -8.313, 5.968], [-2.067, -4.257, 5.925], [-6.218, -8.305, 5.904], [-6.273, -4.262, 5.924], [-10.396, -12.408, 5.878], [-6.21, -12.365, 5.882], [-2.14, -2.071, 7.303], [-6.463, -2.072, 7.344], [-10.156, -10.411, 7.591], [-5.977, -10.305, 7.582], [-6.297, -6.331, 7.636], [-2.147, -6.276, 7.686], [-4.339, -2.509, 8.799], [-7.999, -10.895, 9.125], [-8.432, -1.913, 9.164], [-8.355, -6.48, 9.308], [-3.904, -10.128, 9.305], [-4.262, -6.173, 9.315], [-2.534, -1.036, 10.193], [-8.168, -8.688, 10.338], [-11.544, -12.273, 10.264], [-3.531, -8.024, 10.76], [-5.306, -1.227, 10.728], [-4.662, -4.01, 11.008], [-7.549, -5.223, 11.417], [-7.81, -2.317, 11.756], [-8.552, -11.216, 11.849], [-6.557, -9.123, 12.164], [-2.295, -3.02, 12.249], [-2.707, -5.532, 12.298], [-9.924, -8.928, 12.195], [-4.154, -10.175, 12.494], [-5.314, -6.671, 12.607], [-2.078, -0.145, 12.611], [-6.806, -0.09, 13.091], [-6.078, -3.857, 13.35], [-4.553, -1.443, 13.679], [-8.802, -4.634, 14.06], [-7.467, -2.123, 14.326], [-5.517, -8.548, 14.375], [-7.991, -7.921, 14.278], [-2.81, -7.498, 14.19], [-4.45, -11.981, 14.483], [-3.658, -4.295, 14.554], [-9.929, -10.506, 14.546], [-6.827, -10.863, 14.516], [-6.64, -5.801, 14.669], [-1.552, -1.77, 14.686], [-5.088, -6.836, 16.199], [-6.242, -3.563, 16.116], [-4.164, -9.882, 16.016], [-7.11, -0.54, 16.153], [-2.362, -5.748, 16.621], [-3.593, -2.277, 16.668], [-9.789, -8.512, 16.619], [-8.575, -12.005, 16.65], [-7.061, -9.386, 17.188], [-7.93, -6.175, 16.942], [-5.848, -12.351, 17.143], [-9.126, -3.156, 17.218], [-3.38, -7.803, 18.648], [-4.303, -4.591, 18.493], [-10.564, -10.863, 18.46], [-5.463, -1.572, 18.692], [-6.128, -7.078, 19.027], [-7.061, -4.14, 18.985], [-4.989, -10.27, 19.006], [-8.151, -0.84, 19.017], [-8.811, -8.359, 19.564], [-9.807, -5.236, 19.539], [-7.735, -11.426, 19.6], [-2.564, -2.106, 19.607], [-4.251, -6.335, 21.348], [-5.251, -3.202, 21.383], [-3.175, -9.448, 21.366], [-6.3, -0.048, 21.377], [-9.152, -10.245, 21.344], [-10.217, -7.13, 21.294], [-4.025, -0.864, 21.31], [-2.977, -4.082, 21.288], [-6.288, -9.018, 21.256], [-7.344, -5.905, 21.399], [-5.246, -12.116, 21.325], [-8.362, -2.774, 21.191]]}}, {"contact_face": "(10-10)", "contact_strains_percent": [4.5, -6.4], "area_angstrom2": 103.6, "formula": "Al35As54Fe8In23Zr50", "electron_barrier_eV": 0.46, "hole_barrier_eV": 0.9, "interface_energy_J_per_m2": -0.26, "k_mesh": [4, 2, 1], "largest_force_eV_per_angstrom": 0.088, "relaxation_settled": true, "thickest_mixed_layer_angstrom": 2.2, "contact_atoms": 70, "contact_atoms_over_3.6_angstrom_from_the_semiconductors": 35, "structure_from_the_learned_potential": {"lattice_angstrom": [[8.311, 0.0, 0.0], [0.0, 12.467, 0.0], [-1.62, 3.844, 37.455]], "species": ["Zr", "Zr", "Zr", "Zr", "Al", "Al", "Al", "Al", "Zr", "Zr", "Zr", "Zr", "As", "As", "Zr", "As", "Zr", "Zr", "As", "As", "Zr", "As", "In", "Zr", "In", "As", "In", "As", "As", "As", "As", "In", "In", "Al", "Al", "Al", "Al", "Al", "Al", "As", "As", "As", "As", "As", "As", "As", "In", "In", "In", "In", "In", "In", "As", "As", "As", "As", "As", "As", "Al", "Al", "Al", "Al", "Al", "Al", "As", "As", "As", "As", "As", "As", "In", "In", "In", "In", "In", "In", "As", "As", "As", "As", "As", "As", "Al", "Al", "Al", "Al", "Al", "Al", "As", "As", "As", "As", "As", "As", "In", "In", "In", "In", "In", "In", "As", "As", "As", "As", "As", "As", "Al", "Al", "Al", "Zr", "Al", "Zr", "As", "As", "Al", "As", "As", "Zr", "Zr", "As", "Zr", "As", "Zr", "Zr", "Fe", "Fe", "Zr", "Zr", "Fe", "Zr", "Zr", "Zr", "Fe", "Zr", "Zr", "Zr", "Zr", "Zr", "Al", "Al", "Al", "Al", "Zr", "Zr", "Zr", "Zr", "Zr", "Zr", "Zr", "Zr", "Al", "Al", "Al", "Al", "Zr", "Zr", "Zr", "Zr", "Zr", "Zr", "Zr", "Zr", "Fe", "Fe", "Fe", "Fe", "Zr", "Zr", "Zr", "Zr"], "cartesian_positions_angstrom": [[6.146, 10.912, -14.766], [6.286, 4.663, -14.41], [6.122, 1.566, -14.797], [6.27, 7.821, -14.49], [3.265, 4.803, -14.043], [3.271, 7.781, -14.036], [3.151, 10.976, -14.22], [3.072, 1.405, -14.107], [9.104, 3.085, -13.594], [9.102, 6.268, -13.402], [9.104, 9.452, -13.431], [8.609, 12.53, -13.366], [6.792, 6.406, -12.16], [6.937, 10.55, -12.166], [4.324, 3.012, -12.017], [6.899, 2.193, -12.305], [4.992, 12.493, -12.265], [4.385, 9.52, -11.915], [1.948, 4.476, -11.572], [2.115, 7.957, -11.549], [4.243, 6.141, -11.504], [2.371, 11.452, -11.904], [1.757, 1.61, -10.943], [7.526, 4.261, -10.65], [6.501, 8.544, -10.009], [5.082, 3.977, -9.656], [4.363, 1.4, -9.488], [4.415, 10.339, -8.799], [8.048, 10.324, -8.529], [7.73, 6.221, -8.465], [8.3, 2.152, -8.846], [1.737, 6.296, -9.469], [1.983, 9.979, -9.662], [-0.05, 0.109, -7.37], [8.389, 4.067, -7.257], [8.219, 8.334, -7.098], [4.181, -0.074, -7.314], [4.319, 4.482, -7.328], [4.093, 8.512, -7.21], [4.174, 6.565, -8.649], [6.234, 0.008, -5.93], [6.305, 4.138, -5.898], [6.132, 8.317, -5.832], [2.058, -0.004, -5.986], [2.207, 4.154, -5.984], [2.036, 8.315, -5.872], [6.233, 10.389, -4.298], [6.233, 2.078, -4.298], [6.233, 6.233, -4.298], [2.078, 10.389, -4.298], [2.078, 2.078, -4.298], [2.078, 6.233, -4.298], [0.0, 10.389, -2.695], [0.0, 2.078, -2.695], [0.0, 6.233, -2.695], [4.156, 10.389, -2.695], [4.156, 2.078, -2.695], [4.156, 6.233, -2.695], [0.0, 0.0, -1.348], [8.311, 4.156, -1.348], [8.311, 8.311, -1.348], [4.156, 0.0, -1.348], [4.156, 4.156, -1.348], [4.156, 8.311, -1.348], [6.233, 0.0, 0.0], [6.233, 4.156, 0.0], [6.233, 8.311, 0.0], [2.078, 0.0, 0.0], [2.078, 4.156, 0.0], [2.078, 8.311, 0.0], [6.233, 10.389, 1.603], [6.233, 2.078, 1.603], [6.233, 6.233, 1.603], [2.078, 10.389, 1.603], [2.078, 2.078, 1.603], [2.078, 6.233, 1.603], [0.0, 10.389, 3.206], [0.0, 2.078, 3.206], [0.0, 6.233, 3.206], [4.156, 10.389, 3.206], [4.156, 2.078, 3.206], [4.156, 6.233, 3.206], [0.0, 0.0, 4.554], [8.311, 4.156, 4.554], [8.311, 8.311, 4.554], [4.156, 0.0, 4.554], [4.156, 4.156, 4.554], [4.156, 8.311, 4.554], [6.265, -0.069, 5.915], [6.268, 4.147, 5.895], [6.263, 8.37, 5.94], [2.053, 0.028, 5.941], [2.04, 4.105, 5.912], [2.046, 8.341, 5.862], [1.811, 6.256, 7.393], [6.371, 2.035, 7.446], [1.927, 10.378, 7.501], [6.23, 6.248, 7.475], [1.956, 2.08, 7.618], [6.398, 10.406, 7.665], [3.958, 6.006, 8.808], [4.254, 2.017, 8.942], [4.085, 10.332, 8.995], [8.243, 2.058, 9.33], [8.26, 6.512, 9.308], [0.122, 10.515, 9.432], [4.656, 8.069, 9.714], [7.536, 4.292, 10.105], [4.573, 4.097, 10.187], [7.188, 8.607, 10.863], [4.741, 0.78, 10.963], [3.554, 10.245, 11.603], [2.625, 4.117, 11.805], [2.513, 0.449, 11.861], [6.064, 5.448, 11.888], [5.958, 11.342, 11.946], [4.814, 7.865, 12.24], [0.471, 2.408, 12.135], [0.61, 5.791, 12.292], [5.959, 2.46, 12.257], [0.428, 11.325, 12.298], [0.364, 8.53, 13.019], [3.558, 2.327, 13.904], [3.605, 5.51, 14.018], [1.343, 0.711, 14.026], [1.516, 3.925, 14.043], [6.4, 9.969, 14.214], [6.58, 6.982, 14.19], [1.548, 10.131, 14.242], [6.659, 0.656, 14.146], [3.565, 11.676, 14.231], [6.602, 3.946, 14.325], [1.546, 6.99, 14.39], [3.514, 8.589, 14.427], [0.526, 5.385, 15.904], [0.435, 8.575, 16.006], [0.471, 11.66, 15.885], [0.523, 2.315, 15.788], [5.626, 5.516, 16.506], [5.632, 8.46, 16.57], [5.668, 11.678, 16.482], [5.66, 2.212, 16.408], [3.096, 6.96, 16.982], [3.221, 10.126, 17.028], [3.15, 0.759, 16.887], [3.263, 3.838, 16.843], [7.364, 6.982, 18.41], [7.281, 10.097, 18.385], [7.349, 0.741, 18.355], [7.257, 3.846, 18.299], [1.479, 5.371, 18.755], [1.477, 8.572, 18.826], [1.471, 11.643, 18.769], [1.479, 2.327, 18.689], [4.638, 5.439, 19.37], [4.646, 8.543, 19.509], [4.666, 11.638, 19.463], [4.651, 2.274, 19.339], [7.72, 5.388, 21.138], [7.735, 8.554, 21.195], [7.743, 11.656, 21.219], [7.711, 2.309, 21.133], [5.728, 7.001, 21.161], [5.672, 10.098, 21.283], [5.735, 0.722, 21.146], [5.7, 3.846, 21.051], [2.29, 6.985, 21.13], [2.41, 10.116, 21.074], [2.328, 0.716, 21.041], [2.398, 3.848, 20.968]]}, "structure_relaxed_in_r2scan": {"lattice_angstrom": [[8.311, 0.0, 0.0], [0.0, 12.467, 0.0], [-1.639, 3.839, 37.411]], "species": ["Zr", "Zr", "Zr", "Zr", "Al", "Al", "Al", "Al", "Zr", "Zr", "Zr", "Zr", "As", "As", "Zr", "As", "Zr", "Zr", "As", "As", "Zr", "As", "In", "Zr", "In", "As", "In", "As", "As", "As", "As", "In", "In", "Al", "Al", "Al", "Al", "Al", "Al", "As", "As", "As", "As", "As", "As", "As", "In", "In", "In", "In", "In", "In", "As", "As", "As", "As", "As", "As", "Al", "Al", "Al", "Al", "Al", "Al", "As", "As", "As", "As", "As", "As", "In", "In", "In", "In", "In", "In", "As", "As", "As", "As", "As", "As", "Al", "Al", "Al", "Al", "Al", "Al", "As", "As", "As", "As", "As", "As", "In", "In", "In", "In", "In", "In", "As", "As", "As", "As", "As", "As", "Al", "Al", "Al", "Zr", "Al", "Zr", "As", "As", "Al", "As", "As", "Zr", "Zr", "As", "Zr", "As", "Zr", "Zr", "Fe", "Fe", "Zr", "Zr", "Fe", "Zr", "Zr", "Zr", "Fe", "Zr", "Zr", "Zr", "Zr", "Zr", "Al", "Al", "Al", "Al", "Zr", "Zr", "Zr", "Zr", "Zr", "Zr", "Zr", "Zr", "Al", "Al", "Al", "Al", "Zr", "Zr", "Zr", "Zr", "Zr", "Zr", "Zr", "Zr", "Fe", "Fe", "Fe", "Fe", "Zr", "Zr", "Zr", "Zr"], "cartesian_positions_angstrom": [[6.198, 10.92, -14.774], [6.309, 4.644, -14.358], [6.191, 1.585, -14.815], [6.311, 7.82, -14.453], [3.312, 4.798, -14.01], [3.336, 7.712, -13.994], [3.186, 11.043, -14.246], [3.119, 1.419, -14.084], [9.159, 3.089, -13.623], [9.13, 6.257, -13.402], [9.175, 9.47, -13.478], [8.628, 12.555, -13.356], [6.84, 6.396, -12.162], [6.992, 10.546, -12.175], [4.341, 3.015, -12.003], [6.932, 2.25, -12.324], [5.109, 12.53, -12.331], [4.384, 9.559, -11.98], [1.992, 4.479, -11.585], [2.174, 7.952, -11.599], [4.318, 6.139, -11.497], [2.455, 11.536, -11.951], [1.707, 1.645, -10.936], [7.562, 4.289, -10.682], [6.391, 8.593, -9.996], [5.151, 3.86, -9.621], [4.252, 1.314, -9.558], [4.373, 10.342, -8.748], [8.052, 10.315, -8.557], [7.764, 6.256, -8.481], [8.267, 2.164, -8.841], [1.787, 6.293, -9.48], [1.987, 10.014, -9.748], [-0.073, 0.113, -7.375], [8.382, 4.079, -7.258], [8.242, 8.343, -7.107], [4.132, -0.049, -7.317], [4.331, 4.422, -7.338], [4.071, 8.485, -7.211], [4.209, 6.514, -8.616], [6.207, 0.009, -5.932], [6.308, 4.14, -5.887], [6.137, 8.316, -5.841], [2.024, -0.004, -5.969], [2.206, 4.153, -5.978], [2.034, 8.314, -5.851], [6.233, 10.389, -4.298], [6.233, 2.078, -4.298], [6.233, 6.233, -4.298], [2.078, 10.389, -4.298], [2.078, 2.078, -4.298], [2.078, 6.233, -4.298], [0.0, 10.389, -2.695], [0.0, 2.078, -2.695], [0.0, 6.233, -2.695], [4.156, 10.389, -2.695], [4.156, 2.078, -2.695], [4.156, 6.233, -2.695], [0.0, 0.0, -1.348], [8.311, 4.156, -1.348], [8.311, 8.311, -1.348], [4.156, 0.0, -1.348], [4.156, 4.156, -1.348], [4.156, 8.311, -1.348], [6.233, 0.0, 0.0], [6.233, 4.156, 0.0], [6.233, 8.311, 0.0], [2.078, 0.0, 0.0], [2.078, 4.156, 0.0], [2.078, 8.311, 0.0], [6.233, 10.389, 1.603], [6.233, 2.078, 1.603], [6.233, 6.233, 1.603], [2.078, 10.389, 1.603], [2.078, 2.078, 1.603], [2.078, 6.233, 1.603], [0.0, 10.389, 3.206], [0.0, 2.078, 3.206], [0.0, 6.233, 3.206], [4.156, 10.389, 3.206], [4.156, 2.078, 3.206], [4.156, 6.233, 3.206], [0.0, 0.0, 4.554], [8.311, 4.156, 4.554], [8.311, 8.311, 4.554], [4.156, 0.0, 4.554], [4.156, 4.156, 4.554], [4.156, 8.311, 4.554], [6.268, -0.073, 5.925], [6.264, 4.13, 5.881], [6.263, 8.38, 5.934], [2.061, 0.022, 5.943], [2.033, 4.136, 5.915], [2.05, 8.356, 5.862], [1.794, 6.287, 7.412], [6.361, 2.033, 7.462], [1.964, 10.375, 7.534], [6.242, 6.238, 7.443], [1.946, 2.097, 7.601], [6.45, 10.402, 7.694], [3.971, 5.987, 8.768], [4.228, 2.03, 8.936], [4.15, 10.298, 9.0], [8.244, 2.094, 9.313], [8.226, 6.635, 9.304], [0.183, 10.643, 9.45], [4.601, 8.021, 9.766], [7.647, 4.355, 10.048], [4.522, 4.093, 10.197], [7.138, 8.766, 10.882], [4.714, 0.83, 10.981], [3.594, 10.306, 11.63], [2.59, 4.155, 11.811], [2.5, 0.472, 11.898], [6.091, 5.243, 11.935], [6.018, 11.406, 11.899], [4.853, 7.92, 12.227], [0.465, 2.429, 12.183], [0.624, 5.879, 12.251], [5.914, 2.484, 12.302], [0.426, 11.314, 12.283], [0.319, 8.554, 13.068], [3.508, 2.342, 13.968], [3.61, 5.523, 14.043], [1.311, 0.713, 14.063], [1.495, 3.968, 14.086], [6.333, 9.965, 14.168], [6.559, 6.975, 14.161], [1.593, 10.126, 14.27], [6.729, 0.636, 14.129], [3.604, 11.691, 14.219], [6.692, 3.957, 14.352], [1.538, 7.019, 14.406], [3.482, 8.588, 14.4], [0.491, 5.442, 15.92], [0.362, 8.574, 16.014], [0.456, 11.637, 15.898], [0.515, 2.331, 15.803], [5.621, 5.502, 16.482], [5.63, 8.505, 16.557], [5.676, 11.648, 16.458], [5.636, 2.204, 16.371], [3.108, 6.97, 16.962], [3.182, 10.136, 17.007], [3.118, 0.757, 16.808], [3.198, 3.836, 16.814], [7.304, 7.001, 18.431], [7.279, 10.096, 18.424], [7.322, 0.738, 18.344], [7.273, 3.82, 18.244], [1.455, 5.403, 18.736], [1.473, 8.55, 18.827], [1.478, 11.67, 18.789], [1.474, 2.288, 18.692], [4.602, 5.445, 19.322], [4.623, 8.556, 19.465], [4.648, 11.625, 19.418], [4.628, 2.274, 19.279], [7.734, 5.386, 21.124], [7.739, 8.554, 21.194], [7.76, 11.653, 21.222], [7.702, 2.312, 21.099], [5.727, 7.008, 21.056], [5.673, 10.105, 21.223], [5.71, 0.708, 21.071], [5.679, 3.847, 20.956], [2.292, 6.966, 21.116], [2.491, 10.118, 21.056], [2.335, 0.708, 21.11], [2.444, 3.865, 20.921]]}}], "notes_on_the_results": {"notes": ["in all of its cells the two crystals have mixed, so the interface isn't abrupt: the barrier there is that of the mixed layer found, and not of the contact's own crystal and face, and the interface energy includes the heat of that reaction, as far as this thin cell and short search let it go", "the search could add or remove atoms at the chemical potentials given, as if from a reservoir, and the interface energy includes what that gained; had the two crystals been their only source, with pure elements left over or the alloy's proportions shifted, the same cells would give 0.02 J/m², or less if those elements reacted in turn", "along (001) this ordered alloy is a stack of pure planes, and the search tried only three of each face's four endings, so which parent compound's layer meets the contact, and a surplus of up to a plane, may come from that limit or from only a slight preference"]}, "run_times": ["structure search with the learned potential PET-MAD, 2 runs (170 to 174 atoms): 1,026 to 1,156 s each on 16 vCPUs (AMD EPYC).", "r²SCAN relaxation in our DFT code, 2 runs (170 to 174 atoms): 377 to 492 s each on 16 vCPUs (AMD EPYC).", "r²SCAN single point in our DFT code (174 atoms): 326 s on 60 vCPUs (Intel Xeon).", "r²SCAN single point in our DFT code (170 atoms): 86 s on 60 vCPUs (Intel Xeon)."]}